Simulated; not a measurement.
{"formula": "Bi2MgS4", "space_group": "Fd-3m", "property": "effective masses", "method": {"name": "r²SCAN+rVV10 without spin–orbit coupling or phonons, as the bare bands' conductivity masses, averaged over each edge's carriers at 300 K", "program": "The DFT code and BoltzTraP2 26.3.1", "known_error": "Without spin–orbit coupling, masses in compounds of Tl, Pb, Bi, Po or At can be far off, and in our tests on two lead chalcogenides were about four times the measured ones or more."}, "notes": ["The distance to the next band is the least at one k-point, among the states within 0.1 eV of the edge.", "Spin–orbit coupling on its heavy atoms can change the masses markedly.", "Spin–orbit coupling splits a degenerate valence top, and in our tests on nine cubic crystals made the holes' density-of-states mass 1.8 times lighter.", "The remaining notes are on the crystal's structure and ground state.", "Without spin–orbit coupling, the gap in r²SCAN+rVV10 of a compound of Pb, Bi or Po can be far wider than the real one, as it is in PbTe and Bi₂Te₃.", "With spin–orbit coupling a gap in r²SCAN+rVV10 is usually too narrow, so it needn't be nearer the real one than the gap without."], "caution": "The crystal's structure or ground state is in some doubt; see the notes after the results.", "structure": {"origin_choice": 2, "cell": {"a": 11.312}, "sites": [["Bi", "16c", 0, 0, 0], ["Mg", "8b", 0.375, 0.375, 0.375], ["S", "32e", 0.2484, 0.2484, 0.2484]], "relaxed_in": "r²SCAN+rVV10", "starting_structure": "a calculated one, made by putting other elements into a structure from the Materials Project or the Crystallography Open Database and relaxing it with the learned potential PET-OMat"}, "values": {"electron_mass_mₑ": 0.37, "electron_density_of_states_mass_mₑ": 0.39, "effective_density_of_conduction_states_at_300_K_per_cm3": 6.1e+18, "conduction_bottom_at": "Γ", "distance_to_the_next_conduction_band_eV": 0.13, "hole_mass_mₑ": 0.9, "hole_density_of_states_mass_mₑ": 4.0, "effective_density_of_valence_states_at_300_K_per_cm3": 2e+20, "valence_top_at": "X", "distance_to_the_next_valence_band_eV": 0.0}, "ground_state": {"method": "r²SCAN+rVV10", "program": "dft", "energy_above_hull_meV_per_atom": 63, "magnetic_order": "none"}, "notes_on_the_results": {"notes": ["Two bands meet at the valence top, to within 5 meV.", "The remaining notes are on the crystal's structure and ground state.", "Another structure of this formula, one from OQMD in space group C2/m, lies 63 meV per atom below the crystal."]}, "run_times": {"this_property": ["r²SCAN+rVV10 single point with band energies, 2 runs (14 atoms, 3×3×3 k-mesh): 7 s (bands at 2 k-points) and 11 s (bands at 16 k-points) on 4 vCPUs (AMD EPYC).", "r²SCAN+rVV10 single point with band energies, 4 runs (14 atoms, 3×3×3 k-mesh): from 11 s (bands at 96 k-points) to 21 s (bands at 320 k-points) on 16 vCPUs (AMD EPYC), summing to 65 s.", "BoltzTraP2, band interpolation and Boltzmann transport (14 atoms, 8 bands, 312 irreducible k-points): 10 s on 4 vCPUs (AMD EPYC).", "Together these used 19 vCPU-minutes."]}}